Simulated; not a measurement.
{"formula": "Na2WO4", "space_group": "Fd-3m", "property": "relaxed structure and ground state", "method": {"name": "revPBE", "program": "dft", "in_general": "The crystal is relaxed with density functional theory in a plane-wave PAW code, using revPBE, a GGA functional, with spin. DFT starts from a learned potential's guess (PET-MAD or PET-OMat) where that lies near the starting structure, and from the starting structure too where the guess goes far. A few collinear magnetic orders are tried wherever a moment survives, and the relaxation keeps the starting symmetry unless such an order lowers it. All this is at 0 K, for perfectly ordered crystals, without zero-point energy, spin–orbit coupling, a Hubbard U or long-range dispersion forces."}, "values": {"volume_Å3_per_atom": 14.8, "density_g_per_cm3": 4.71, "formation_energy_eV_per_atom": -2.075, "band_gap_eV": 4.98, "least_direct_gap_eV": 4.98, "magnetic_order": "none"}, "structure": {"origin_choice": 2, "cell": {"a": 9.393}, "sites": [["Na", "16c", 0, 0, 0], ["W", "8b", 0.375, 0.375, 0.375], ["O", "32e", 0.2642, 0.2642, 0.2642]], "relaxed_in": "revPBE", "starting_structure": "a measured one from the Crystallography Open Database", "before_relaxation": {"space_group": "Fd-3m", "origin_choice": 2, "cell": {"a": 9.13}, "sites": [["Na", "16c", 0, 0, 0], ["W", "8b", 0.375, 0.375, 0.375], ["O", "32e", 0.2622, 0.2622, 0.2622]]}}, "measured": ["Measured at 298 K: a = 9.130 Å (Fortes, Acta Crystallographica E, 2015; COD 2240656). The relaxed volume is 8.9% larger. In the measured cell, the relaxed fractional coordinates put every atom within 0.04 Å of its measured place."], "notes_on_the_results": {"notes": ["Relaxed Na₂WO₄: space group Fd-3m, 14 atoms in the primitive cell, 14.80 Å³ per atom, 4.71 g/cm³", "Neighbours: Na has 6 O at 2.49 Å [NaO₆ octahedron, angles 84 to 96°]. W has 4 O at 1.80 Å [WO₄ tetrahedron]. O has 1 W at 1.80 Å and 3 Na at 2.49 Å. The shortest Na–Na distance is 3.32 Å and Na–W 3.89 Å.", "Formation energy: −2.075 eV per atom, from bcc Na (space group Im-3m), bcc W (space group Im-3m) and O₂ molecules.", "Magnetism: no moments survive from a start with parallel spins.", "Band gap (revPBE): 4.98 eV, direct, at Γ."]}, "run_times": {"this_calculation": ["revPBE single point, 2 runs (14 atoms): 3 s (6×6×6 k-mesh) and 4 s (4×4×4 k-mesh, spin-polarised) on 4 vCPUs (AMD EPYC).", "revPBE relaxation (14 atoms, 4×4×4 k-mesh, 8 steps): 13 s on 4 vCPUs (AMD EPYC).", "revPBE single point with band energies, 2 runs (14 atoms, 4×4×4 k-mesh): 3 s (bands at 2 k-points) and 5 s (bands at 32 k-points) on 4 vCPUs (AMD EPYC).", "Together these used 1.9 vCPU-minutes."]}}